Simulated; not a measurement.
{"material": "amorphous B₆₂H₂₁Si₁₇ at 2.170 g/cm³", "family": "covalent amorphous films", "design": {"base": "B", "second": "H", "second_percent": 21, "third": "Si", "third_percent": 17, "fourth": null, "fourth_percent": 0, "packing": 98}, "nominal_atomic_percent": {"B": 62.0, "H": 21.0, "Si": 17.0}, "method": "One cell of this glass, which learned potentials quenched from the melt and DFT then relaxed. One cell's values scatter about the glass's. Springs hindered gas molecules from forming while it was hot, and where there is Si they also hinder any O from bonding to C or H. The density is an input. So fast a quench leaves far more dangling bonds than a real film has, and the composition may really crystallise or unmix. VASP then calculated the cells in r²SCAN+rVV10 at one k-point, without spin. A cell counts as relaxed if no force is over 0.15 eV/Å. A learned potential proposes how the ions follow a strain or a field, and directions in which it slides are pinned. That can leave one cell's modulus a fifth too high. The moduli are Voigt's averages, an upper bound. Neighbours are counted within 0.4 Å of the sum of their covalent radii but not across four-membered rings, and their means are over the atoms other than hydrogen. The mean bond length averages each kind of bond's median, and leaves out bonds to hydrogen. The formation energy is from the elements' crystals and molecules, whose runs had their own cutoff and k-meshes, with no correction. The electrons' responses are plain r²SCAN's. The spectrum is of independent electrons on a finer mesh, with the empty bands raised by HSE06's shift. The index is at 633 nm, from ε∞ in a finite field, with that spectrum's dispersion. A defect's absorption can pull a cell's index below √ε∞.", "check_against_measurements": {"summary": "Against measurements on deposited films, at their measured densities, this method's mean error, and its root-mean-square error in a change, were: Young's modulus 15% high and 31% (9 cases, and 4 with no value); index 31% high and 76% (10 cases, and 7 with no value); dielectric constant κ 4% low and 23% (13 cases, and 1 with no value). Over amorphous materials of all sorts, they were 1% high and 2% for 50 bond lengths, and 1% high and 13% for 53 coordination numbers. The index did no better than predicting no change. No formation energy or thermal conductivity was compared.", "properties": {"Young's modulus": {"bar": "missed, with an error in a change of 31%, against a bar of 22% and 143% for predicting no change", "least_change_taken_as_resolved": "37%"}, "dielectric constant κ": {"bar": "missed, with an error in a change of 23%, against a bar of 15% and 40% for predicting no change", "least_change_taken_as_resolved": "27%"}, "mean bond length": {"bar": "missed, with an error in a change of 2.7% among films, against a bar of 2% and 22% for predicting no change", "least_change_taken_as_resolved": "4%"}, "mean coordination number": {"bar": "missed, with an error in a change of 13% (15% among films), against a bar of 10% and 69% for predicting no change", "least_change_taken_as_resolved": "17%"}}, "failed": {"refractive index": "an error in a change of 76%, against a bar of 3.5% and 18% for predicting no change"}}, "atoms_in_the_cell": {"B": 72, "H": 24, "Si": 20}, "density_g_per_cm3": 2.17, "youngs_modulus_gpa": 170.388, "mean_coordination": 5.522, "mean_bond_length_angstrom": 1.859, "formation_energy_ev_per_atom": 0.176, "pressure_gpa": 2.413, "bulk_modulus_gpa": 103.326, "shear_modulus_gpa": 69.537, "failures": [], "structure_from_the_learned_potential": {"cubic_cell_side_angstrom": 10.144, "positions_angstrom": {"B": [[0.964, 3.163, 0.742], [1.258, 2.265, 3.436], [9.959, 3.66, 6.779], [3.936, 5.907, 7.784], [4.546, 3.793, 2.95], [6.214, 1.742, 8.229], [8.67, 6.126, 1.647], [1.763, 1.571, 0.691], [5.797, 4.082, 6.265], [3.41, 1.776, 1.16], [6.841, 3.092, 5.034], [6.265, 7.756, 1.96], [6.503, 1.336, 5.238], [2.188, 1.091, 2.375], [3.841, 5.943, 4.946], [10.098, 8.563, 1.6], [5.224, 2.575, 5.521], [7.755, 7.199, 2.841], [1.99, 4.483, 1.35], [5.493, 6.676, 7.303], [3.434, 4.951, 2.295], [8.066, 1.971, 8.401], [7.855, 4.245, 4.151], [2.692, 8.364, 8.452], [7.162, 0.869, 7.052], [8.876, 3.716, 8.212], [8.473, 9.525, 1.21], [7.351, 4.647, 5.798], [9.763, 2.264, 7.814], [4.508, 9.943, 6.764], [6.604, 9.143, 0.909], [2.751, 1.686, 4.01], [0.685, 3.657, 2.391], [4.172, 2.066, 2.733], [5.205, 2.853, 7.363], [4.763, 5.445, 6.315], [5.442, 1.208, 6.695], [9.414, 8.421, 10.139], [1.876, 8.521, 6.9], [0.587, 1.938, 1.916], [7.255, 8.997, 2.598], [9.633, 7.154, 2.6], [5.365, 6.855, 5.428], [5.399, 8.493, 7.228], [4.048, 7.626, 4.569], [1.875, 4.773, 3.207], [9.65, 2.113, 6.056], [2.893, 5.667, 6.382], [8.633, 4.694, 6.811], [2.547, 7.781, 10.074], [6.532, 7.533, 0.247], [8.904, 8.712, 2.835], [8.871, 0.984, 7.11], [2.848, 9.868, 7.473], [5.037, 8.736, 5.462], [7.738, 8.65, 9.78], [3.984, 2.868, 4.346], [2.594, 3.042, 0.351], [2.569, 7.274, 5.461], [4.195, 7.565, 8.036], [9.943, 6.968, 0.855], [7.029, 6.341, 1.392], [3.959, 3.49, 1.325], [2.286, 3.375, 4.493], [1.652, 8.296, 4.264], [8.046, 1.739, 5.689], [8.283, 6.876, 10.134], [4.245, 9.259, 8.376], [8.62, 3.465, 5.519], [2.78, 7.131, 7.224], [3.318, 8.54, 1.159], [3.455, 4.611, 3.974]], "H": [[4.212, 1.14, 0.453], [1.204, 5.439, 8.991], [4.823, 3.767, 0.54], [0.604, 6.392, 7.419], [5.828, 1.199, 9.213], [8.319, 6.173, 9.177], [8.242, 1.436, 9.453], [4.855, 9.652, 3.106], [0.195, 3.431, 10.054], [3.789, 5.092, 8.733], [8.348, 1.335, 3.193], [10.089, 8.793, 9.23], [6.369, 5.322, 1.448], [0.701, 8.618, 6.866], [2.806, 3.235, 9.278], [3.905, 5.999, 1.936], [9.452, 10.104, 7.288], [9.205, 4.261, 9.204], [2.313, 0.749, 7.77], [6.503, 6.328, 7.829], [5.635, 7.156, 9.716], [1.507, 0.744, 10.028], [0.533, 1.876, 8.445], [5.152, 1.399, 2.693]], "Si": [[7.207, 6.528, 4.67], [8.834, 1.263, 1.777], [2.956, 9.62, 5.313], [9.837, 6.173, 6.282], [8.931, 4.306, 2.322], [6.803, 3.711, 8.581], [0.785, 6.393, 4.028], [1.789, 9.168, 2.293], [1.46, 6.071, 0.173], [8.499, 8.024, 6.01], [1.738, 4.02, 6.326], [3.426, 3.554, 7.788], [7.496, 2.966, 0.923], [6.48, 3.733, 2.793], [7.29, 9.041, 7.744], [9.915, 9.152, 4.517], [4.721, 9.57, 0.193], [4.419, 7.979, 2.648], [6.141, 9.81, 4.11], [0.613, 1.117, 4.855]]}}, "structure_relaxed_by_dft": {"cubic_cell_side_angstrom": 10.144, "positions_angstrom": {"B": [[1.035, 3.144, 0.698], [1.278, 2.155, 3.427], [9.96, 3.678, 6.767], [3.836, 5.923, 7.75], [4.535, 3.781, 2.949], [6.293, 1.701, 8.286], [8.666, 6.101, 1.715], [1.841, 1.547, 0.646], [5.731, 4.093, 6.245], [3.474, 1.75, 1.104], [6.81, 3.109, 5.088], [6.236, 7.791, 1.944], [6.445, 1.349, 5.26], [2.283, 1.04, 2.32], [3.781, 5.946, 4.924], [10.115, 8.526, 1.63], [5.191, 2.584, 5.541], [7.73, 7.214, 2.869], [1.947, 4.493, 1.349], [5.413, 6.64, 7.346], [3.455, 4.909, 2.242], [8.211, 1.918, 8.473], [7.844, 4.321, 4.192], [2.639, 8.357, 8.45], [7.157, 0.791, 7.018], [8.929, 3.682, 8.253], [8.479, 9.52, 1.225], [7.3, 4.663, 5.902], [9.824, 2.227, 7.744], [4.525, 9.933, 6.754], [6.594, 9.142, 0.911], [2.805, 1.601, 4.007], [0.717, 3.599, 2.398], [4.151, 2.032, 2.729], [5.313, 2.906, 7.503], [4.692, 5.453, 6.309], [5.462, 1.225, 6.762], [9.4, 8.419, 0.012], [1.801, 8.568, 6.952], [0.661, 1.917, 1.848], [7.277, 9.033, 2.608], [9.677, 7.152, 2.597], [5.333, 6.876, 5.475], [5.401, 8.465, 7.224], [4.033, 7.617, 4.552], [1.882, 4.77, 3.174], [9.555, 2.169, 5.987], [2.824, 5.66, 6.355], [8.64, 4.731, 6.848], [2.524, 7.761, 10.056], [6.538, 7.533, 0.269], [8.888, 8.679, 2.858], [8.875, 1.001, 7.096], [2.813, 9.896, 7.465], [5.007, 8.755, 5.445], [7.753, 8.667, 9.776], [3.976, 2.828, 4.334], [2.666, 3.068, 0.346], [2.525, 7.22, 5.443], [4.143, 7.57, 8.05], [9.934, 6.969, 0.881], [7.053, 6.359, 1.432], [4.053, 3.417, 1.328], [2.25, 3.322, 4.454], [1.661, 8.467, 4.306], [7.952, 1.824, 5.776], [8.27, 6.866, 0.02], [4.211, 9.26, 8.346], [8.561, 3.518, 5.559], [2.688, 7.156, 7.191], [3.297, 8.527, 1.106], [3.414, 4.599, 3.95]], "H": [[4.3, 1.139, 0.398], [1.211, 5.424, 8.991], [4.944, 3.671, 0.561], [0.641, 6.402, 7.407], [5.911, 1.078, 9.235], [8.31, 6.166, 9.204], [8.468, 1.344, 9.504], [4.816, 9.682, 3.094], [0.267, 3.364, 9.991], [3.681, 5.127, 8.72], [8.678, 1.407, 3.269], [10.101, 8.771, 9.252], [6.352, 5.355, 1.547], [0.636, 8.655, 6.841], [2.808, 3.306, 9.261], [3.933, 5.939, 1.855], [9.479, 10.118, 7.12], [9.347, 4.283, 9.181], [2.35, 0.814, 7.758], [6.398, 6.256, 7.895], [5.643, 7.199, 9.712], [1.584, 0.733, 9.963], [0.649, 1.847, 8.304], [5.156, 1.379, 2.685]], "Si": [[7.173, 6.564, 4.706], [8.928, 1.272, 1.613], [2.898, 9.829, 5.25], [9.796, 6.251, 6.327], [8.961, 4.279, 2.418], [6.94, 3.58, 8.806], [0.818, 6.425, 4.073], [1.799, 9.13, 2.299], [1.424, 6.079, 0.172], [8.434, 8.036, 6.042], [1.731, 3.974, 6.295], [3.471, 3.543, 7.769], [7.492, 2.996, 1.032], [6.467, 3.771, 2.891], [7.254, 9.026, 7.757], [9.827, 9.12, 4.557], [4.751, 9.542, 0.16], [4.423, 8.121, 2.679], [6.16, 9.834, 4.126], [10.005, 1.219, 4.378]]}}, "run_times": ["melt and quenches on learned NEPs in LAMMPS, and an anneal on PET-MAD-S 1.6, 6 runs (116 to 118 atoms): 3,557 to 6,649 s each on 4 vCPUs (AMD EPYC, Intel Xeon).", "r²SCAN+rVV10 relaxation in VASP, 6 runs (116 to 118 atoms): 428 to 698 s each on 16 vCPUs (AMD EPYC, Intel Xeon).", "r²SCAN response to a field in VASP, with no result: 50 s on 16 vCPUs (AMD EPYC).", "r²SCAN+rVV10 elastic constants in VASP, 6 runs (116 to 118 atoms): 459 to 845 s each on 16 vCPUs (AMD EPYC, Intel Xeon).", "HSE06 levels in VASP, 4 runs (116 to 118 atoms): 38 to 64 s each on 16 vCPUs (AMD EPYC, Intel Xeon).", "r²SCAN optical spectrum in VASP, 4 runs (116 to 118 atoms): 186 to 243 s each on 16 vCPUs (AMD EPYC, Intel Xeon).", "r²SCAN response to a field in VASP, 3 runs (116 to 118 atoms): 591 to 994 s each on 16 vCPUs (AMD EPYC, Intel Xeon).", "r²SCAN+rVV10 force constants in VASP, 3 runs (116 to 118 atoms): 463 to 515 s each on 16 vCPUs (AMD EPYC)."]}